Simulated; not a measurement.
{"formula": "TiCl3", "space_group": "P-1", "property": "magnetic ground state among collinear orders", "method": {"name": "r²SCAN+U+rVV10 (U = 1.4 eV on Ti)", "program": "dft", "known_error": "On oxides and halides with a U in our tests, it told rightly whether a magnet has a net moment or is an antiferromagnet in 158 of 184, missed measured ordered moments by 0.3 μB on average, and gave an order to 10 of 11 that really have none. Its competing phases and elements may have used any of our builds. Put on one zero, their energies agreed within 0.13 meV per atom in nine of ten, but about one magnetic run in fifty ended in another state."}, "notes": ["The moments are spins alone, and a site's is that within a sphere whose radius is about 0.4 of its atom's shortest bond.", "In our tests on five chlorides and bromides, the gap in r²SCAN with a U was up to 1.5 eV too narrow.", "A U can give moments to a compound with one d electron that really has none, as it does the metal SrVO₃, and VO₂, whose ions really pair.", "With a U, an order of the d orbitals can distort a crystal far more than it really does."], "caution": "Some of these results are doubtful; see the notes after them.", "values": {"magnetic_order": "antiferromagnetic", "kind_of_order_is_decided_in_this_method": true, "net_moment_μB_per_formula_unit": 0.0, "site_moments_μB": {"Ti": [0.82, -0.82]}, "list_of_orders": [{"order": "the ground state's order (spins opposed in all of the Ti–Ti pairs at 3.55 Å, none at 3.61 Å, none at 5.80 Å, all at 6.77 Å and none at 6.79 Å)", "energy_meV_per_magnetic_atom": -0.9}, {"order": "spins opposed in all of the Ti–Ti pairs at 3.55 Å, none at 3.61 Å, all at 5.80 Å, none at 6.77 Å and all at 6.79 Å", "energy_meV_per_magnetic_atom": -0.8}, {"order": "spins opposed in all of the Ti–Ti pairs at 3.55 Å, half at 3.61 Å, none at 5.80 Å, none at 6.77 Å and all at 6.79 Å", "energy_meV_per_magnetic_atom": -0.3}, {"order": "spins opposed in all of the Ti–Ti pairs at 3.55 Å, half at 3.61 Å, none at 5.80 Å, all at 6.77 Å and none at 6.79 Å", "energy_meV_per_magnetic_atom": -0.2}, {"order": "parallel spins", "energy_meV_per_magnetic_atom": 0}]}, "structure": {"cell": {"a": 6.107, "b": 6.223, "c": 6.787, "alpha": 63.44, "beta": 63.83, "gamma": 60.64}, "sites": [["Ti", "2i", 0.1608, 0.178, 0.0005], ["Cl", "2i", 0.0631, 0.7744, 0.2369], ["Cl", "2i", 0.23, 0.5798, 0.7581], ["Cl", "2i", 0.4172, 0.0686, 0.2365]], "relaxed_in": "r²SCAN+U+rVV10 (U = 1.4 eV on Ti)", "starting_structure": "a measured one from the Crystallography Open Database"}, "ground_state": {"method": "r²SCAN+U+rVV10", "program": "dft", "energy_above_hull_meV_per_atom": 0}, "notes_on_the_results": {"notes": ["By their coarse meshes of k-points, the list's energies can be several meV off.", "The crystal's relaxation began in space group R-3 with 8 atoms in the primitive cell, and didn't keep that symmetry.", "Spins are opposed in all of the Ti–Ti pairs at 3.49 Å and in none at 3.61 Å. The spins form (010) layers 1.9 to 3.3 Å apart, two up and two down.", "This is the lowest state found from 17 collinear starts. The list's distances and energies, per Ti, are from rougher runs with fewer k-points, on the structure relaxed from parallel spins. With the two compared states relaxed and with the full k-points, this state lies 3.9 meV per Ti below parallel spins. The list leaves out further states, from −0.2 up.", "The electrons with a U may settle in several states, and this is the lowest that a search found in this cell. The orbitals with a U have less symmetry than the starting structure, and the atoms were free to follow."]}}